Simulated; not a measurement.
{"formula": "CaMg2As2", "space_group": "P-3m1", "property": "effective masses", "method": {"name": "r²SCAN without spin–orbit coupling or phonons, as the bare bands' conductivity masses, averaged over each edge's carriers at 300 K", "program": "The DFT code and BoltzTraP2 26.3.1", "known_error": "In our tests against HSE06 with spin–orbit coupling, r²SCAN's mean masses were 8% off for the electrons of 12 semiconductors and 13% off for the holes of nine, which were mostly too light."}, "notes": ["A carrier's mass is the harmonic mean over directions.", "The distance to the next band is the least at one k-point, among the states within 0.1 eV of the edge.", "The remaining notes are on the crystal's structure and ground state.", "The gap in r²SCAN is typically 20 to 30% too narrow, by our tests."], "values": {"electron_mass_mₑ": 0.41, "electron_masses_by_direction_mₑ": {"in the ab plane": 0.29, "along c": 2.4}, "electron_density_of_states_mass_mₑ": 1.6, "effective_density_of_conduction_states_at_300_K_per_cm3": 5.2e+19, "conduction_bottom_at": "M", "distance_to_the_next_conduction_band_eV": 1.09, "hole_mass_mₑ": 0.43, "hole_masses_by_direction_mₑ": {"in the ab plane": 1.0, "along c": 0.2}, "hole_density_of_states_mass_mₑ": 0.56, "effective_density_of_valence_states_at_300_K_per_cm3": 1.1e+19, "valence_top_at": "Γ", "distance_to_the_next_valence_band_eV": 0.06}, "structure": {"cell": {"a": 4.347, "c": 7.116}, "sites": [["Ca", "1a", 0, 0, 0], ["Mg", "2d", "1/3", "2/3", 0.3662], ["As", "2d", "1/3", "2/3", 0.7493]], "relaxed_in": "r²SCAN", "starting_structure": "a measured one from the Crystallography Open Database"}, "ground_state": {"method": "r²SCAN", "program": "dft", "energy_above_hull_meV_per_atom": 0, "magnetic_order": "none"}, "run_times": {"this_property": ["r²SCAN single point with band energies, 6 runs (5 atoms, 108 k-points): from 6 s (bands at 54 k-points) to 15 s (bands at 320 k-points) on 4 vCPUs (AMD EPYC), summing to 64 s.", "BoltzTraP2, band interpolation and Boltzmann transport (5 atoms, 4 bands, 741 irreducible k-points): 30 s on 4 vCPUs (AMD EPYC).", "Together these used 6.3 vCPU-minutes."]}}